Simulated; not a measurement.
{"formula": "CsCl4F", "space_group": "C2/m", "property": "band gap", "method": {"name": "HSE06, without phonons or spin–orbit coupling, but for the values that name the coupling", "program": "dft", "known_error": "In our tests on 150 semiconductors to which it gave 1 to 4 eV, HSE06 missed the measured gap by 0.3 eV on average, and was up to about 1 eV too narrow in ionic ones."}, "notes": ["Coordinates of k are in the reciprocal axes of the conventional cell."], "values": {"band_gap_eV": 3.81, "gap_type": "indirect", "valence_top_at": "zone-boundary point k = (0, 0, 0.5)", "conduction_bottom_at": "zone-boundary point k = (1, 0, 0)", "least_direct_gap_eV": 3.87, "least_direct_gap_at": "zone-boundary point k = (1, 0, 0)", "band_gap_with_spin_orbit_eV": 3.8}, "structure": {"cell": {"a": 9.625, "b": 5.775, "c": 6.96, "beta": 95.41}, "sites": [["Cs", "2a", 0, 0, 0], ["Cl", "4i", 0.1552, 0, 0.5623], ["Cl", "4i", 0.323, 0, 0.7722], ["F", "2b", 0, 0.5, 0]], "relaxed_in": "r²SCAN+rVV10", "starting_structure": "a calculated one from the Alexandria database"}, "ground_state": {"method": "r²SCAN+rVV10", "program": "dft", "energy_above_hull_meV_per_atom": 63, "band_gap_eV": 2.6, "magnetic_order": "none"}, "notes_on_the_results": {"notes": ["The gap with spin–orbit coupling is HSE06's, less the 0.01 eV that the coupling takes from the gap in r²SCAN on this structure.", "The remaining notes are on the crystal's structure and ground state.", "The crystal's relaxation began in space group C2/c with 12 atoms in the primitive cell, and ended within 0.03 Å of the higher symmetry of space group C2/m."]}, "run_times": {"this_property": ["HSE06 single point with band energies (6 atoms, 48 k-points, bands at 4 k-points): 8 s on 16 vCPUs (AMD EPYC).", "r²SCAN single point, 2 runs (6 atoms): 5 s (48 k-points) and 17 s (192 k-points) on 4 vCPUs (Intel Xeon).", "r²SCAN single point with band energies, 2 runs (6 atoms, 48 k-points): 12 s (bands at 25 k-points) and 22 s (bands at 104 k-points) on 4 vCPUs (Intel Xeon).", "r²SCAN+SOC single point with band energies (6 atoms, 48 k-points, with a search for the band edges over many further k-points): 25 s on 16 vCPUs (Intel Xeon).", "Together these used 13 vCPU-minutes.", "Of these, the runs added for a study of the band edges with spin–orbit coupling (methods run: r²SCAN, r²SCAN+SOC) used 10 vCPU-minutes.", "A calculation may also rest on runs that weren't added for it."]}}